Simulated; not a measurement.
{"formula": "Gd2GaSbO7", "space_group": "Imma", "property": "Bader charges", "method": {"name": "r²SCAN, with Bader's analysis of the density", "program": "our DFT code", "known_error": "In our tests on over 100 crystals, our DFT code's and VASP's mean charges of an element differed by 0.01 e in the median, and by about 0.3 e at most, in perchlorates, where our DFT code's match a calculation with all the electrons."}, "notes": ["A Bader charge is not an oxidation state: in a salt it's usually smaller, and in an alloy it also counts how the atoms share the space.", "Our own script averages the atoms' charges, and gives any maximum of the density on a bond between two like atoms of a non-metal or metalloid to those atoms.", "The values leave out spin–orbit coupling.", "The remaining notes are on the crystal's structure and ground state.", "The gap in r²SCAN is typically 20 to 30% too narrow, by our tests.", "r²SCAN can choose the wrong magnetic order, or give one to a crystal that really has none."], "values": {"mean_charges_e": {"Gd": 2.19, "Ga": 2.01, "Sb": 3.07, "O": -1.35}, "mean_basin_volumes_Å3": {"Gd": 14.2, "Ga": 7.3, "Sb": 9.0, "O": 13.0}}, "structure": {"cell": {"a": 7.212, "b": 7.331, "c": 10.262}, "sites": [["Gd", "4a", 0, 0, 0], ["Gd", "4c", 0.25, 0.25, 0.25], ["Ga", "4d", 0.25, 0.25, 0.75], ["Sb", "4b", 0, 0, 0.5], ["O", "4e", 0, 0.25, 0.1261], ["O", "4e", 0, 0.25, 0.4213], ["O", "4e", 0, 0.25, 0.8313], ["O", "16j", 0.2026, 0.0408, 0.6254]], "relaxed_in": "r²SCAN", "starting_structure": "a calculated one from the Materials Project"}, "ground_state": {"method": "r²SCAN", "program": "our DFT code", "energy_above_hull_meV_per_atom": 1, "magnetic_order": "antiferromagnetic"}, "run_times": {"this_property": ["Our DFT code, r²SCAN single point with Bader charges (22 atoms, 5×5×5 k-mesh, spin-polarised): 91 s on 16 vCPUs (Intel Xeon)."]}}